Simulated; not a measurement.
{"formula": "Mg5GaSn4", "space_group": "P4/mmm", "property": "optical response and colour of a metal", "method": {"name": "r²SCAN", "program": "dft", "known_error": "In our tests on 21 metals, its reflectance near 633 nm missed the measured one by 4 percentage points in the median, but by 19 to 28 in copper, TiN and AuAl₂, and in an earlier test by 38 in VN."}, "notes": ["The spectrum is that of independent particles, without local fields or spin–orbit coupling. The free electrons' damping isn't calculated, but taken as 0.1 eV. The transitions between bands are smeared by 0.1 eV, and their lifetimes, which would smooth peaks and dips, are left out.", "A reflectance is a flat surface's at normal incidence, and the colour is that of its mirror reflection in daylight. They and ε are means over polarisations. The film is free-standing and has that mean ε, and the sunlight is AM1.5G. The sphere is far smaller than the wavelength, and a value for a range is a mean over photon energy. The dip is the lowest clear local minimum from 390 to 750 nm, and its place is only rough.", "The lowest plasmon is taken as the first energy at which ε₁ rises through zero with an ε₂ under 2, or under 5 if that zero is sharp. The strongest peak of energy loss can lie far higher. Over 8 eV ε₁ often grazes zero, so the plasmon can be many eV wide, and another zero could have counted. Its energy hasn't been tested against measurement.", "The remaining notes are on the crystal's structure and ground state.", "r²SCAN puts grey tin, the reference for Sn, about 0.1 eV per atom too far below white tin, the metal (against the real difference in Mehl et al., arXiv:2010.07168). So a metal's formation energy can be about 0.1 eV too high for each Sn atom, as our fit to measured intermetallics also finds, with a wide scatter. That changes its energy above the hull only where elemental Sn is a competing phase."], "caution": "The crystal's structure or ground state is in some doubt; see the notes after the results.", "values": {"unscreened_plasma_energy_of_free_electrons_eV": 9.35, "least_unscreened_plasma_energy_over_polarisations_eV": 6.56, "polarisation_of_plasmon_and_onset": "across c", "lowest_plasmon_eV": 12.89, "interband_onset_eV": null, "reflectance_percent": {"450 nm": 75, "550 nm": 72, "633 nm": 77, "650 nm": 78}, "permittivity_at_633_nm": {"ε1": -15, "ε2": 27}, "dip_in_reflectance": {"wavelength_nm": 480, "reflectance_percent": 71}, "interband_ε2": {"0.5 eV": 80, "0.75 eV": 41, "1 eV": 13, "1.25 eV": 6.0, "1.5 eV": 3.6, "2 eV": 24, "3 eV": 11, "5 eV": 2.0}, "plasmonic_quality_−ε1/ε2_at_633_nm": 0.58, "colour_CIELAB": {"L*": 89, "a*": 2, "b*": -1, "C*": 2}, "sunlight_absorbed_by_an_opaque_piece_percent": 17, "daylight_through_a_10_nm_film_percent": 18, "width_of_hyperbolic_range_eV": 0.12, "absorption_of_a_small_sphere_in_water_um2_per_um3": {"400 to 700 nm": 10, "700 to 1350 nm": 2.3}, "mean_interband_ε2_from_800_to_2500_nm": 28}, "structure": {"cell": {"a": 3.272, "c": 21}, "sites": [["Mg", "1a", 0, 0, 0], ["Mg", "2g", 0, 0, 0.2062], ["Mg", "2g", 0, 0, 0.4149], ["Ga", "1d", 0.5, 0.5, 0.5], ["Sn", "2h", 0.5, 0.5, 0.103], ["Sn", "2h", 0.5, 0.5, 0.3096]], "relaxed_in": "r²SCAN", "starting_structure": "a calculated one from the Alexandria database"}, "ground_state": {"method": "r²SCAN", "program": "dft", "energy_above_hull_meV_per_atom": 115, "magnetic_order": "none"}, "notes_on_the_results": {"notes": ["The free electrons' plasma energy is 9.35 eV (10.5 across c and 6.6 along c). The plasmon is given for light polarised across c, where the crystal conducts best. With the transitions between bands, the lowest plasmon lies at 12.89 eV, where that polarisation's ε₁ rises through zero and ε₂, with the free electrons' part, is 0.11.", "Up to 8 eV, the mean ε₂ of the transitions between bands has local peaks of 24 at 2.0 eV and 14 at 3.4 eV. For light polarised across c, the ε₂ of the transitions between bands is already over 1 at 0.3 eV, the lowest energy that is looked at, so no onset is given. A clear window, in which it stays under 1 just above the plasmon, is looked for only where the plasmon lies under 5 eV.", "At 633 nm, depending on the polarisation, it reflects 80% across c and 72% along c, a contrast of 8 points.", "Between 0.5 and 5 eV, a small sphere of it in water absorbs with its most prominent peak at 1.57 eV, where its cross-section for each volume is 9.9 μm² per μm³ and ε is −3.5 + 5.9i for the polarisation that absorbs most. By 5 eV that cross-section has risen further, to 62. The sphere's plasmon needs ε₁ near −3.5 and a small ε₂.", "From 1.67 eV to 1.79 eV the crystal is hyperbolic: ε₁ is negative for one polarisation and positive for another, and in both larger in size than ε₂. The loss matters least at 1.72 eV, where ε is −29 + 5.5i across c and 16 + 11i along c. Its lower end is set by the positive ε₁, and just beyond it ε is 6.8 + 7.1i along c. Its upper end is set by the positive ε₁, and just beyond it ε is 28 + 28i along c.", "The remaining notes are on the crystal's structure and ground state.", "The crystal's relaxation moved far from the starting structure."]}, "run_times": {"this_property": ["r²SCAN single point with independent-particle optics (10 atoms, 507 k-points, 128 bands, k·p interpolation between the k-points): 2.0 min on 4 vCPUs (AMD EPYC)."]}}